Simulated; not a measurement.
{"formula": "RbAgAuBr6", "space_group": "P1", "property": "relaxed structure and formation energy", "method": {"name": "r²SCAN+rVV10", "program": "dft"}, "notes": ["The values with spin–orbit coupling rest on a further run, with no atom moved and the spins started along c. All the others leave it out.", "The hull is built from a list of measured and predicted phases of these elements, in the same method. Most of those were relaxed by a learned potential and then loosely by DFT, which in a few left the potential's cell as it was.", "In our tests the cohesive energies of 22 transition metals missed by 0.4 eV per atom on average, and a compound carries its elements' errors in proportion.", "A label such as Br1 counts that element's sites, in the structure's order.", "The formation energy is relative to bcc Rb, fcc Ag, fcc Au and solid Br₂.", "Our list of phases has no other structure of this formula, so none was compared.", "r²SCAN+rVV10 can choose the wrong magnetic order, or give one to a crystal that really has none."], "caution": "Some of these results are doubtful; see the notes after them.", "values": {"formation_energy_eV_per_atom": -0.591, "energy_above_hull_meV_per_atom": 82, "cohesive_energy_eV_per_atom": 2.45, "band_gap_eV": 0.32, "gap_is_direct": false, "least_direct_gap_eV": 0.74, "density_g_per_cm3": 4.83, "volume_Å3_per_atom": 33.25, "magnetic_order": "ferromagnetic", "kind_of_order_is_decided_in_this_method": false, "net_moment_μB_per_formula_unit": 1.0, "formation_energy_with_spin_orbit_eV_per_atom": -0.591, "band_gap_with_spin_orbit_eV": 0.32, "dimensions_of_bonding": 3, "is_polar": true, "nearest_neighbours_Å": {"Au–Br": 2.43, "Ag–Br": 2.52, "Rb–Br": 3.38}, "neighbours": {"Rb": "9 Br (6 at 3.38 to 3.51 and 3 at 4.01 to 4.29 Å) and 2 Ag at 4.25 and 4.34 Å [2 more Br at 4.78 to 4.91 Å]", "Ag": "5 Br at 2.52 to 3.01 Å", "Au": "4 Br at 2.43 to 2.48 Å [AuBr₄ square]", "Br1": "1 Ag at 2.52 Å and 2 Rb at 3.46 and 4.01 Å", "Br2": "1 Au at 2.48 Å, 1 Ag at 2.62 Å (Au–Br–Ag 94°) and 1 Rb at 3.39 Å", "Br3": "1 Au at 2.43 Å and 1 Rb at 3.43 Å", "Br4": "1 Ag at 2.56 Å and 2 Rb at 3.46 and 3.51 Å", "Br5": "1 Au at 2.46 Å, 1 Ag at 2.73 Å (Au–Br–Ag 92°) and 2 Rb at 4.22 and 4.29 Å", "Br6": "1 Au at 2.44 Å, 1 Ag at 3.01 Å (Au–Br–Ag 99°) and 1 Rb at 3.38 Å"}, "shortest_distances_of_other_pairs_Å": {"Ag–Au": 3.75}, "lowest_mixture_of_other_formulas": [{"formula": "Rb3Au2Br11", "space_group": "P2_1/c", "share_of_atoms": 0.593, "formation_energy_eV_per_atom": -0.91, "structure_is_by_analogy": true}, {"formula": "AgAuBr4", "space_group": "C2/c", "share_of_atoms": 0.222, "formation_energy_eV_per_atom": -0.293, "structure_is_by_analogy": true}, {"formula": "Ag3Br4", "space_group": "C2/m", "share_of_atoms": 0.173, "formation_energy_eV_per_atom": -0.397, "structure_is_by_analogy": true}, {"formula": "Br2", "share_of_atoms": 0.012}], "energy_above_that_mixture_meV_per_atom": 82}, "structure": {"cell": {"a": 6.516, "b": 7.033, "c": 7.461, "alpha": 85.12, "beta": 102.17, "gamma": 116.44}, "sites": [["Rb", "1a", 0, 0, 0], ["Ag", "1a", 0.7783, 0.3787, 0.2506], ["Au", "1a", 0.4267, 0.4544, 0.5515], ["Br", "1a", 0.1573, 0.5938, 0.1414], ["Br", "1a", 0.408, 0.1488, 0.393], ["Br", "1a", 0.4561, 0.7416, 0.7303], ["Br", "1a", 0.5789, 0.1836, -0.058], ["Br", "1a", 0.821, 0.6751, 0.4878], ["Br", "1a", 1.0227, 0.2402, 0.5873]], "relaxed_in": "r²SCAN+rVV10", "before_relaxation": {"source": "a calculated one from the Alexandria database", "space_group": "P1", "cell": {"a": 6.684, "b": 6.928, "c": 8.521, "alpha": 93.12, "beta": 103.29, "gamma": 108.36}, "sites": [["Rb", "1a", 0, 0, 0], ["Ag", "1a", 0.6901, 0.4434, 0.3435], ["Au", "1a", 0.3446, 0.5071, 0.6352], ["Br", "1a", 0.0368, 0.6799, 0.2926], ["Br", "1a", 0.3401, 0.2269, 0.427], ["Br", "1a", 0.3939, 0.7774, 0.8589], ["Br", "1a", 0.5931, 0.1871, 0.086], ["Br", "1a", 0.6908, 0.723, 0.5779], ["Br", "1a", 0.9906, 0.2907, 0.6702]]}}, "notes_on_the_results": {"notes": ["DFT reaches this structure both by itself and after a learned potential has taken the relaxation's first steps. No distortion of lower symmetry was looked for, except any that an order of spins or orbitals brings, so the crystal may be unstable against one.", "The crystal's relaxation moved far from the starting structure.", "Through its 5 Br, Ag shares an edge with 1 Au, and a corner with 1 Au. Through its 4 Br, Au shares an edge with 1 Ag, and a corner with 1 Ag. That count leaves out Rb.", "The magnetic order is undecided, since the lowest states are too close to rank with confidence.", "The gap depends on the order: in r²SCAN+rVV10 and on the same k-points, another state, with opposed spins and no net moment, has a gap that is 0.09 eV wider.", "The band gap runs from the top of the valence bands at a point near k = (0.25, −0.29, 0.24) in the majority spin to the bottom of the conduction bands at the zone-boundary point k = (0.5, 0, −0.5) in the other. The least direct gap within one spin lies at the zone-boundary point k = (0.5, 0, −0.5). Here k is in the reciprocal axes of the conventional cell.", "In r²SCAN+rVV10, a gap as narrow as this crystal's is often half the real one, or less."], "on_the_method": {"known_error": "On compounds with a large volume per atom in our tests, it missed measured formation enthalpies by 0.06 eV per atom and volumes by 1.7% on average. Its competing phases and elements may have used any of our builds. Put on one zero, their energies agreed within 0.13 meV per atom in nine of ten, but about one magnetic run in fifty ended in another state."}}, "run_times": {"relaxation_and_ground_state": ["The learned potential PET-MAD, first guess at the structure, which DFT may not use (9 atoms): 17 s on 4 vCPUs (Intel Xeon).", "r²SCAN+rVV10 single point, 24 runs (spin-polarised): from 8 s (9 atoms, 60 k-points, light settings) to 61 s (36 atoms, 20 k-points, light settings) on 16 vCPUs (Intel Xeon), summing to 8.9 min.", "r²SCAN+rVV10 single point, 2 runs (9 atoms): 22 s (72 k-points, light settings) and 23 s (24 k-points, spin-polarised) on 4 vCPUs (Intel Xeon).", "r²SCAN+rVV10 relaxation, 4 runs (9 atoms, spin-polarised): from 11 s (48 k-points, 2 steps) to 81 s (60 k-points, 17 steps) on 16 vCPUs (Intel Xeon), summing to 2.3 min.", "r²SCAN+rVV10 single point with band energies, 4 runs (9 atoms, spin-polarised): from 15 s (48 k-points, bands at 19 k-points) to 44 s (144 k-points, bands at 53 k-points) on 16 vCPUs (Intel Xeon), summing to 2.2 min.", "r²SCAN+rVV10+SOC single point with band energies (9 atoms, 48 k-points, bands at 19 k-points): 36 s on 16 vCPUs (Intel Xeon).", "Together these used 3.8 vCPU-hours."]}}